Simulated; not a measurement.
{"formula": "ZnS", "space_group": "F-43m", "property": "point defect", "of": {"defect": "S vacancy"}, "method": {"name": "DD-RSH-CAM supercell at one k-point, with the atoms relaxed from where r²SCAN left them after a search in PBEsol, and corrected for its size, with r²SCAN's changes of energy in a larger supercell of 128 atoms", "program": "VASP 6.6.1, with our DFT code for the band gap and the permittivities, and pydefect 0.10.1 for the correction", "known_error": "Seven anion vacancies' levels were 0.2 eV from measured ones on average; those tests had no larger supercell and no relaxation in the hybrid."}, "notes": ["The remaining notes are on the crystal's structure and ground state.", "The gap in r²SCAN is typically 20 to 30% too narrow, by our tests."], "caution": "Some of these results are doubtful; see the notes after them.", "structure": {"cell": {"a": 5.39}, "sites": [["Zn", "4a", 0, 0, 0], ["S", "4c", 0.25, 0.25, 0.25]], "relaxed_in": "r²SCAN", "starting_structure": "a measured one from the Crystallography Open Database"}, "values": {"host_band_gap_eV": 4.09, "stable_charges": [2, 0, -1, -2], "transition_levels": [{"charges": "+2/0", "above_valence_band_eV": 1.98, "below_conduction_band_eV": 2.11}, {"charges": "0/-1", "above_valence_band_eV": 3.66, "below_conduction_band_eV": 0.43}, {"charges": "-1/-2", "above_valence_band_eV": 3.87, "below_conduction_band_eV": 0.21}]}, "ground_state": {"method": "r²SCAN", "program": "our DFT code", "energy_above_hull_meV_per_atom": 0, "magnetic_order": "none"}, "notes_on_the_results": {"notes": ["Charges from +2 to −4 were calculated, in a supercell of 54 atoms whose images lie 11.4 Å apart. There, at one mean-value k-point, away from Γ, VASP relaxed 19 defect structures with PBEsol, and then, with r²SCAN, the best at each charge that the defect held. A relaxation stops, often at its first step in the second functional, once it is predicted to gain under 4 meV more in the first or 8 meV in the second, and that gain is counted. One that runs out of steps may have up to 50 meV left. The size correction (after Kumagai and Oba) uses a static permittivity of 8.5.", "VASP then relaxed the perfect cell and seven of the defect's structures in DD-RSH-CAM, on the same lattice. The perfect cell's atoms hardly moved. The valence-band top is the perfect cell's highest level, moved by r²SCAN's step from its k-point to the true top, and the gap of 4.1 eV is DD-RSH-CAM's by our DFT code. DD-RSH-CAM's share of exact exchange falls from 100% at short range to 18% at long range, which is the inverse of the crystal's electronic permittivity, and is half way between at 0.4 Å.", "With r²SCAN, VASP also relaxed the states that are stable or nearly so in a larger supercell, of 128 atoms whose images lie 15.2 Å apart, and corrected them likewise. That changed their energies by −0.01 eV at +2, −0.01 eV at +1, −0.10 eV at 0, −0.05 eV at −1 and 0.00 eV at −2. DD-RSH-CAM wasn't run in that cell, and its energies at those charges are given the same changes.", "As the Fermi level rises through the gap, the defect's charge goes from +2 to 0, then −1, then −2. (+2/0) lies 1.98 eV above the valence-band top and 2.11 eV below the conduction-band bottom. It takes more than one electron at once (negative U), and there the charge +1 lies 0.34 eV higher. (0/−1) lies 3.66 eV above the valence-band top and 0.43 eV below the conduction-band bottom. (−1/−2) lies 3.87 eV above the valence-band top and 0.21 eV below the conduction-band bottom.", "Counting from the valence-band top, the study from r²SCAN's energies, in HSE06's gap of 3.4 eV, has (+2/0) at 1.65 eV; (0/−1) at 2.92 eV; (−1/−2) at 3.04 eV. That puts (+2/0) 1.72 eV, (0/−1) 0.45 eV and (−1/−2) 0.33 eV below HSE06's conduction-band bottom.", "At a charge of +2, its 4 nearest Zn (at first 2.33 Å away) move about 0.5 Å outwards. At a charge of 0, its 4 nearest Zn (at first 2.33 Å away) move about 0.3 Å inwards. At a charge of −1, with one unpaired electron and 64% of the atoms' spin on four Zn, its 4 nearest Zn (at first 2.33 Å away) move about 0.45 Å inwards. At a charge of −2, its 4 nearest Zn (at first 2.33 Å away) move about 0.45 Å inwards.", "The defect's own relaxation in DD-RSH-CAM gained 0.02 eV at +2, 0.01 eV at +1, 0.01 eV at 0, 0.01 eV at −1, 0.02 eV at −2, 0.03 eV at −3 and 0.04 eV at −4.", "The following capture's numbers are only for information, and aren't settled, since one of its two states isn't counted as stable. At a charge of +1 the defect can capture a hole from the valence-band top, which frees 2.32 eV. The atoms then move, by 6.6 amu^½ Å in mass-weighted distance, and give 1.24 eV to phonons, so the emission peaks at 1.08 eV. Of that relaxation, 0.19 eV is the correction for the cell's size, mostly for the ions' polarisation beyond it. The motion and its forces are only those within the cell. By the forces that set off that motion, the phonons' mean energy is 18 meV, and so the Huang–Rhys factor is 67. That makes the band 0.36 eV wide at half its height in the cold, and 0.61 eV at 300 K. The two states' parabolas cross 0.23 eV up, which is the classical barrier to capture without light. Any error in DD-RSH-CAM's gap passes into these energies. This capture is at the level (+2/+1), 2.32 eV above the valence-band top and 1.77 eV below the conduction-band bottom. That isn't among the levels above, since the state at a charge of +1 misses being stable by 0.34 eV where it comes nearest. In that state, with one unpaired electron and 44% of the atoms' spin on three Zn, its 4 nearest Zn (at first 2.33 Å away) move about 0.1 Å outwards.", "That near the conduction-band bottom, and at so high a charge, (−1/−2) may not lie in the gap at all, given the error of the correction for the cell's size.", "The charge −1 is stable by only 0.10 eV, which is within this method's error, so it may not be stable at all."]}, "run_times": {"this_property": ["Our DFT code, r²SCAN DFPT permittivity and Born charges with their ground state (2 atoms, 7×7×7 k-mesh, 7×7×7 k-mesh for the density and further k-points of its own for the field's response): 6 s on 4 vCPUs (AMD EPYC).", "Our DFT code, RPA@r²SCAN dielectric matrix at one q-point with its ground state (2 atoms, 2×2×2 k-mesh, 351 empty bands, 150 eV screening cutoff): 2 s on 4 vCPUs (AMD EPYC).", "Our DFT code, DD-RSH-CAM single point (2 atoms, 6×6×6 k-mesh): 6 s on 16 vCPUs (AMD EPYC).", "Our DFT code, r²SCAN single point (2 atoms, 6×6×6 k-mesh): 4 s on 4 vCPUs (AMD EPYC).", "Our DFT code, HSE06 single point (2 atoms, 6×6×6 k-mesh): 4 s on 16 vCPUs (AMD EPYC).", "Our DFT code, r²SCAN single point with band energies (2 atoms, 432 k-points, bands at 4 k-points): 3 s on 4 vCPUs (AMD EPYC).", "Our DFT code, r²SCAN DFPT Γ-point phonons, permittivity and Born charges with their ground state (2 atoms, 7×7×7 k-mesh, 7×7×7 k-mesh for the density and further k-points of its own for the field's response): 7 s on 4 vCPUs (AMD EPYC).", "pydefect, finite-size charge corrections, 34 runs: 2 to 3 s each on 4 vCPUs, summing to 76 s.", "Its runs, timed or not, include those on the perfect crystal, and the semilocal search for the defect's structures."]}}